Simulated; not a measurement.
{"formula": "YAg4Au", "space_group": "F-43m", "property": "Bader charges", "method": {"name": "r²SCAN, with Bader's analysis of the density", "program": "our DFT code", "known_error": "In our tests on over 100 crystals, our DFT code's and VASP's mean charges of an element differed by 0.01 e in the median, and by about 0.3 e at most, in perchlorates, where our DFT code's match a calculation with all the electrons."}, "notes": ["A Bader charge is not an oxidation state: in a salt it's usually smaller, and in an alloy it also counts how the atoms share the space.", "Our own script averages the atoms' charges, and gives any maximum of the density on a bond between two like atoms of a non-metal or metalloid to those atoms.", "Electrons between the atoms, as in an electride, count as an atom's unless the density has a maximum there.", "The values leave out spin–orbit coupling."], "values": {"mean_charges_e": {"Y": 1.79, "Ag": -0.25, "Au": -0.77}, "mean_basin_volumes_Å3": {"Y": 15.9, "Ag": 18.4, "Au": 25.6}}, "structure": {"cell": {"a": 7.724}, "sites": [["Y", "4a", 0, 0, 0], ["Ag", "16e", 0.6246, 0.6246, 0.6246], ["Au", "4c", 0.25, 0.25, 0.25]], "relaxed_in": "r²SCAN", "starting_structure": "a calculated one from the Alexandria database"}, "ground_state": {"method": "r²SCAN", "program": "our DFT code", "energy_above_hull_meV_per_atom": 88, "magnetic_order": "none"}, "run_times": {"this_property": ["Our DFT code, r²SCAN single point with Bader charges (6 atoms, 9×9×9 k-mesh): 24 s on 4 vCPUs (Intel Xeon)."]}}